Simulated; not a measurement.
{"formula": "Y2Ag2Au", "space_group": "I4/mmm", "property": "orbital make-up of the electronic states", "method": {"name": "r²SCAN, with Löwdin's projections of the states", "program": "our DFT code", "known_error": "In our tests on 61 crystals, our DFT code and VASP agreed within 0.05 eV on a centre and 1 point on a share nine times in ten, but another choice of orbitals often changes a share by 10 to 60% of itself, and typically moves a centre by 0.1 eV, or by 0.3 for an early metal's d and 0.7 for a metal's p."}, "notes": ["Our DFT code projects the states on free atoms' orbitals, made orthogonal by Löwdin's method, and our own script averages over energy, so counts and shares are approximate.", "A shell's centre is the mean energy of the middle 80% of its filled states, over all its element's atoms, and its marks are the means around their 10% and 90% points. Its count includes its share of the bonds, so a formally empty shell has one too.", "Energies are from the Fermi level, and states are counted down to −12 eV, or −17 for Y 4d. A shell may have gaps between its marks, so its centre is a mean and needn't be a level. Weight in a distant band can pull a mark far out, and the centre too.", "Densities of states are of both spins, and are converged to about 5%, except beside narrow peaks and in dips. Those at the Fermi level are averaged over about 0.1 eV, so beside a steep edge they take in its tail.", "The rest of the states lies in shells that aren't named, such as most elements' outer s, or in no orbital, as between the atoms. Most metals' empty p shells aren't projected on, so their neighbours' counts and shares take in part of that weight.", "The d shell of Y is wide enough to take in part of the neighbours' states, so its weight in the filled states and at the Fermi level can be too high.", "These states are calculated without spin–orbit coupling, which would split Au 5d."], "values": {"filled_shells": {"Y 4d": {"electrons_per_atom": 2.2, "centre_eV": -2.4, "lower_mark_eV": -5.7, "upper_mark_eV": -0.3}, "Ag 4d": {"electrons_per_atom": 9.8, "centre_eV": -5.2, "lower_mark_eV": -6.0, "upper_mark_eV": -4.3}, "Au 5d": {"electrons_per_atom": 9.6, "centre_eV": -5.01, "lower_mark_eV": -5.6, "upper_mark_eV": -4.2}}, "states_at_the_fermi_level_per_eV_per_atom": 0.54, "mean_states_per_eV_per_atom_in_ranges_from_the_fermi_level": {"−1.5 to 0 eV": 0.47, "−0.3 to 0 eV": 0.55, "0 to 0.3 eV": 0.5, "0 to 1.5 eV": 0.61}, "shares_at_the_fermi_level_percent": {"Y 4d": 57, "Au 5d": 4, "Ag 4d": 2, "the rest": 37}, "states_at_the_fermi_level_per_eV_per_atom_of_its_element": {"Y 4d": 0.77, "Ag 4d": 0.026, "Au 5d": 0.11}}, "structure": {"cell": {"a": 3.642, "c": 16.557}, "sites": [["Y", "4e", 0, 0, 0.3951], ["Ag", "4e", 0, 0, 0.2092], ["Au", "2a", 0, 0, 0]], "relaxed_in": "r²SCAN", "starting_structure": "a calculated one from the Alexandria database"}, "ground_state": {"method": "r²SCAN", "program": "our DFT code", "energy_above_hull_meV_per_atom": 35, "magnetic_order": "none"}, "notes_on_the_results": {"notes": ["Within 1.5 eV of the Fermi level the density of states, per eV and atom and averaged over about 0.1 eV, is highest (0.89) at +0.60 eV. It stays above half of that from −0.72 to +1.03 eV. Within 1.5 eV of the Fermi level it is lowest (0.34) at −1.00 eV."]}, "run_times": {"this_property": ["Our DFT code, r²SCAN single point with density of states (5 atoms, 10×10×10 k-mesh, 18×18×18 k-mesh for the density of states): 15 s on 16 vCPUs (AMD EPYC)."]}}